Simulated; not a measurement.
{"property": "capture of carriers at a defect's level", "host": "monoclinic ZrO₂", "formula": "ZrO2", "space_group": "P2_1/c", "defect": "Cd on a site of Zr", "symbol": "Cd_Zr", "level": "(+1/0)", "series": ["Capture at the levels of Cd_Zr in monoclinic ZrO₂", "Capture at the (+1/0) level of Cd_Zr in monoclinic ZrO₂, alone and with a neighbouring defect", "Capture at the (+1/0) level of defects on a site of Zr in monoclinic ZrO₂", "Capture at the (+1/0) level of Cd on a cation's site, in several hosts"], "method": "Every value is calculated by DFT, and not measured, in our plane-wave PAW DFT code. Each is under its method's name: the screened hybrid HSE06; DD-r²SCAN, which is r²SCAN with a share of 1/ε∞ = 0.206 of unscreened exact exchange; the middle-range hybrid HISS; or plain r²SCAN, whose gap is too narrow. The cell has 144 sites, on r²SCAN's lattice, with one mean-value k-point and smooth cutoffs centred on 510 eV (HSE06 and HISS) and 540 eV (DD-r²SCAN and r²SCAN). Each charge's start came from a search of many sites, shapes and spins in r²SCAN and HSE06. HSE06 relaxed those starts. To find two states that a downhill path joins, one charge's structure is then given the other charge and relaxed. Each method relaxed both states at those spins, and followed each along the line through the minima, with closed shells kept unpolarised. Lower electronic states were searched for at both minima's structures, and not at the other points. The points take a looser SCF tolerance than the default, which moved a test's energy by under 0.2 meV. Where the carrier leaves its orbital on the defect, the difference of the two curves is extended as a straight line. Levels have Kumagai and Oba's correction (Phys. Rev. B 89, 195205), and count from that method's own band edges. The ions beyond the cell are added, as a second vibration that a point charge displaces, to the relaxation energies, Huang–Rhys factors, light, barriers and cross-sections. Cross-sections follow Alkauskas, Yan and Van de Walle (Phys. Rev. B 90, 075202), on each method's anharmonic curves. All take HSE06's electron–phonon coupling with the bands within 26 meV of the edge, uncorrected for the cell's charge, and a point charge's Sommerfeld factor at HSE06's harmonic mean mass. That analysis is by our own code. There is no spin–orbit coupling, dispersion term, vibrational entropy or narrowing of the gap by vibrations.", "lab_check": {"result": "This kind missed most of the marks that were set before it was compared with measurements. Only its levels passed. The figures are HSE06's, mostly for Si, Ge and GaN, and no gate oxide or silicon nitride was checked.", "levels": "Passed in HSE06 and DD-r²SCAN, and missed in the other two. 55 of 57 were found, and missed by 0.13 eV on average (10% of the gap), and by up to 0.67. DD-r²SCAN's missed by 0.13, HISS's by 0.18 and r²SCAN's by 0.28. Differences within a host missed by 0.14 eV, which is 90% of their mean size, though those over 0.2 eV had the right sign in 93% of pairs. The only three in oxides (Ga₂O₃ and ZnO) were all about 0.4 eV too shallow (34 to 71% of their depth). HSE06's gaps of GaN and AlN are 8% too narrow, and the other hybrids' 5 to 16% too wide. Oxides' gaps may be further off.", "relaxation_energies": "Missed. 20 were too large by 0.17 eV on average (53% of the measured mean), as an offset and not a factor, and the other hybrids' were larger still. In GaN about 0.07 eV of that comes from how the measured ones are defined. Changes within a host were good to 28%, and those over 0.1 eV had the right sign in 96% of pairs. Ten phonon energies were 37% too low, largely as they leave out the ions beyond the cell.", "light": "Missed. All 16 energies were too low, by 0.45 eV on average (17%; DD-r²SCAN's missed by 12% and HISS's by 11%) and by up to 1.3 in ZnO, though changes over 0.2 eV within a host all had the right sign. Ten widths in GaN were within 11% on average, but their order was unreliable.", "cross_sections": "Missed badly. 30 of 44 got a value. The 16 that release under three times their relaxation energy were off by a median factor of 10, and by up to 10⁵. The other 14 were off by a median factor of about 6,000, and by up to 10¹⁰ or more, nearly all too low, as were all 7 at attractive centres.", "barriers": "Missed. The cross-sections' own had a value for only 11, which missed by 0.02 eV on average, or as much as their size. Of the 16 classical barriers on the curves, 8 were under 0.1 eV, and the rest were 0.12 to 2.3 eV. So a high barrier or a small cross-section here doesn't show that the real capture is slow."}, "known_error": "A random sample, of 69 levels of 25 defects, was repeated in HSE06 in a cell about twice as large, at one k-point. In gaps over 2 eV the levels moved by 0.3% of the gap on average, the relaxation energies by 1.5% of their mean and the barriers by 5% of theirs. In narrower gaps those were 1.3%, 7% and 27%, the last mostly in a few cases. Cross-sections typically moved under twofold, but at worst by over 10⁵ (in Ge). By the later, fuller set of those repeats, about one in nine distances between the minima, and one in seven Huang–Rhys factors, moved by 10% or more. Searching 26 crossings in all coordinates changed their barriers by about 20% of their mean, and lowered 5 by over 0.1 eV. In a small cell, VASP's HSE06 repeated 172 sums of the two relaxation energies to 0.3% of their mean in the wider gaps, and to 0.5% in the narrower. In one more it ended in another electronic state, and was 55% higher. A barrier that rests on an extended curve is rough. Searching 47 defects again, with three times the random moves, found a state that was over 0.1 eV lower at 5 of their 154 stable charges (3%), all in oxides.", "definitions": "Q is the mass-weighted distance along the straight line from the higher charge's minimum (x = 0) to the lower's (x = 1). A charge's relaxation energy is its energy at the other's structure above its own minimum. Its phonon energy is from the cell's curvature along Q about that minimum, and its Huang–Rhys factor counts the phonons in its relaxation. A barrier on the curves is the least classical energy at which the two states meet, with the carrier at its band's edge. Tunnelling or a crossing off the line can make a real activation energy far lower, and a repulsive centre's field adds to it. Marcus's is (released − λ)²/4λ, for the mean relaxation energy λ, where the two are within twofold. A capture is inverted if it releases more than the final charge's relaxation energy. Light's energies are vertical ones, between the level and that band's edge. They're given where they lie in the gap and both charges keep the carrier on the defect, and don't show that it glows. A width is at half height, for a Gaussian. It takes one vibration along the line for all those in the cell, and so is narrower than they would give wherever soft and stiff ones both take part. A cross-section is for direct capture by many phonons alone, into one final structure, and is the coefficient over √(3kT/m), with the density-of-states mass. It leaves out capture through excited or hydrogen-like states, other vibrations, Auger capture and light, so a real one can be far larger. The carrier is taken to be in its band, though many oxides trap holes by themselves. A host's atom between the sites, with an empty site beside it, has sometimes just swung aside by about 1 Å, with its bonds whole. A small v is a vacancy.", "notes_with_values_in_HSE06_unless_they_name_another_method": ["In this host HSE06 traps a hole with no defect, about 0.18 eV from its band's edge. So a defect binds one only by as much as its level is deeper than that.", "Some of these results are doubtful; see the notes after them."], "band_gap_eV": {"HSE06": 5.29, "DD-r²SCAN": 6.01, "HISS": 6.14, "r²SCAN": 4.15}, "level_above_valence_band_eV": {"HSE06": 0.66, "DD-r²SCAN": 1.08, "HISS": 1.2, "r²SCAN": 0.08}, "distance_between_the_minima_u½Å": {"HSE06": 2.61, "DD-r²SCAN": 2.67, "HISS": 2.79, "r²SCAN": 2.05}, "longest_move_of_an_atom_Å": {"HSE06": 0.18, "DD-r²SCAN": 0.18, "HISS": 0.18, "r²SCAN": 0.23}, "part_of_each_relaxation_energy_from_ions_beyond_the_cell_eV": 0.27, "states": [{"charge": 1, "net_spin_μB": 1, "structure_in_HSE06": "One Cd lies on a 7-fold site of Zr, with 6 O at 2.14 to 2.40 Å. Of the host's other atoms, these have drawn together: O–O from 2.80 to 1.44 Å.", "relaxation_is_a_rough_one_from_an_extended_curve_in": "HSE06 and r²SCAN", "relaxation_energy_eV": {"HSE06": 1.06, "DD-r²SCAN": 1.11, "HISS": 1.38, "r²SCAN": 0.64}, "phonon_energy_meV": {"HSE06": 33, "DD-r²SCAN": 34, "HISS": 35, "r²SCAN": 30}, "Huang_Rhys_factor": {"HSE06": 27.0, "DD-r²SCAN": 28.0, "HISS": 35.0, "r²SCAN": 16.0}}, {"charge": 0, "net_spin_μB": 0, "structure_in_HSE06": "One Cd lies on a 7-fold site of Zr, with 6 O at 2.15 to 2.43 Å. Of the host's other atoms, these have drawn together: O–O from 2.80 to 1.44 Å.", "relaxation_energy_eV": {"HSE06": 1.31, "DD-r²SCAN": 1.36, "HISS": 1.45, "r²SCAN": 0.99}, "phonon_energy_meV": {"HSE06": 38, "DD-r²SCAN": 38, "HISS": 38, "r²SCAN": 38}, "Huang_Rhys_factor": {"HSE06": 31.0, "DD-r²SCAN": 32.0, "HISS": 34.0, "r²SCAN": 22.0}}], "electron_capture": {"reaction": "Cd_Zr(+1) + e⁻ → Cd_Zr(0)", "centre": "attractive", "energy_released_eV": {"HSE06": 4.63, "DD-r²SCAN": 4.93, "HISS": 4.94, "r²SCAN": 4.07}, "barrier_on_the_curves_eV": {"DD-r²SCAN": "over 2.5", "HISS": "over 2.5"}, "Marcus's_barrier_eV": {"HSE06": "over 2.5", "DD-r²SCAN": "over 2.5", "HISS": 2.19, "r²SCAN": "over 2.5"}, "emitted_light_eV": {"HSE06": 3.33, "DD-r²SCAN": 3.57, "HISS": 3.49, "r²SCAN": 3.08}, "its_width_at_0_K_eV": {"HSE06": 0.57, "DD-r²SCAN": 0.58, "HISS": 0.59, "r²SCAN": 0.56}, "doubts_on_the_cross_section": "In HSE06 the capture releases over three times its relaxation energy, where one vibration gives far too little, and other routes usually take over. An attractive centre often captures much faster through its hydrogen-like states.", "direct_multiphonon_cross_section_at_300_K_cm²": {"HSE06": "under 1e-24", "DD-r²SCAN": "under 1e-24", "HISS": "under 1e-24", "r²SCAN": "under 1e-24"}, "in_HSE06": {"coupling_eV_per_u½Å": 0.0067, "coupling_taken_at": "Cd_Zr(+1)", "Sommerfeld_factor_at_300_K": 9.7}}, "hole_capture": {"reaction": "Cd_Zr(0) + h⁺ → Cd_Zr(+1)", "centre": "neutral", "energy_released_eV": {"HSE06": 0.66, "DD-r²SCAN": 1.08, "HISS": 1.2, "r²SCAN": 0.08}, "barrier_rests_on_an_extended_curve_in": "HSE06, DD-r²SCAN, HISS and r²SCAN", "barrier_on_the_curves_eV": {"HSE06": 0.05, "DD-r²SCAN": 0.0, "HISS": 0.01}, "Marcus's_barrier_eV": {"HSE06": 0.06, "DD-r²SCAN": 0.0, "HISS": 0.01, "r²SCAN": 0.16}, "absorbed_light_that_frees_the_carrier_eV": {"HSE06": 1.96, "DD-r²SCAN": 2.44, "HISS": 2.65, "r²SCAN": 1.07}, "doubts_on_the_cross_section": "A value over 1.3e-14 cm² passes what s-wave scattering allows at 300 K, so it only shows that the capture is very fast.", "direct_multiphonon_cross_section_at_300_K_cm²": {"HSE06": 1.2e-14, "DD-r²SCAN": 5.1e-14, "HISS": 4.1e-14, "r²SCAN": 2.8e-16}, "its_range_among_the_hybrids_in_decades": 0.6, "in_HSE06": {"coupling_eV_per_u½Å": 0.047, "coupling_taken_at": "Cd_Zr(+1)", "Sommerfeld_factor_at_300_K": 1.0, "coefficient_at_300_K_cm³_per_s": 7.5e-08, "cross_section_cm²": {"150 K": 1.3e-14, "450 K": 1.1e-14}, "its_activation_energy_near_300_K_eV": 0.0}}, "agreement_between_methods": {"the_level_lies": {"in the gap's lower half": "HSE06, DD-r²SCAN, HISS and r²SCAN"}, "the_lower_barrier_on_the_curves_is": {"the hole's": "HSE06, DD-r²SCAN, HISS and r²SCAN"}, "the_electron's_capture_is": {"inverted": "HSE06, DD-r²SCAN, HISS and r²SCAN"}, "the_hole's_capture_is": {"not inverted": "HSE06, DD-r²SCAN, HISS and r²SCAN"}, "range_of_λ_among_the_hybrids_as_percent_of_its_mean": 18}, "atoms_in_HSE06": {"orbital_that_takes_the_carrier": "By Löwdin's projections at x = 0.5 and one k-point, which can make like atoms differ, it has 64% on O3 (mostly p) and 10% on O7 (mostly p), and 4% on the half of the atoms that is furthest from the defect.", "bonds_and_near_distances_that_change_most_Å_from_+1_to_0": ["O3–Zr1 2.323 → 2.108", "Zr2–O3 2.129 → 1.976", "Zr2–O9 2.175 → 2.292", "Zr2–O10 2.098 → 2.203", "Zr1–O8 2.104 → 2.182", "O3–Cd1 2.262 → 2.185"], "columns": "atom | place at x = 0, in Å from the defect's middle | move to x = 1, in Å | moments at x = 0 and 1, in μB | Bader charges likewise", "nearest_atoms": ["Cd1 | 0.00 0.00 0.00 | -0.07 -0.05 0.04 | 0.02 0.00 | 1.38 1.37", "O2 | 0.71 1.45 1.48 | -0.01 -0.01 0.00 | 0.00 0.00 | -1.35 -1.35", "O3 | -1.21 -1.84 0.50 | -0.03 0.07 0.17 | 0.78 0.00 | -0.82 -1.30", "O4 | 1.48 -1.34 -1.13 | 0.00 0.00 0.00 | 0.00 0.00 | -1.37 -1.37", "O5 | 1.14 1.51 -1.31 | -0.01 -0.01 0.01 | 0.00 0.00 | -1.35 -1.35", "O6 | 1.11 -1.27 1.71 | 0.07 -0.01 0.00 | 0.00 0.00 | -1.36 -1.37", "Zr1 | -0.46 -2.35 2.63 | -0.04 0.04 -0.07 | 0.00 0.00 | 2.73 2.73", "Zr2 | -3.10 -2.82 0.38 | 0.16 0.06 0.02 | 0.00 0.00 | 2.71 2.71", "O7 | -1.76 -4.20 -0.33 | -0.04 -0.12 0.01 | 0.10 0.00 | -1.29 -1.34", "O8 | 0.18 -3.82 4.00 | 0.00 0.00 -0.01 | 0.00 0.00 | -1.38 -1.39", "O9 | -4.13 -3.84 -1.25 | 0.02 0.02 -0.01 | 0.00 0.00 | -1.39 -1.39", "O10 | -4.58 -3.92 1.38 | 0.03 0.02 0.00 | 0.00 0.00 | -1.39 -1.40"]}, "curves_in_HSE06": {"columns": "x | Q in u½Å | the cell's energy in eV above its own minimum, of Cd_Zr(+1) | of Cd_Zr(0). Brackets mark a point that the curve leaves out, as one charge's electrons are changing their state there or before it, and a dash one that wasn't obtained.", "points": ["-1.70 | -4.43 | 2.595 | 6.563", "-1.24 | -3.23 | 1.396 | 4.683", "-0.81 | -2.11 | 0.598 | 3.161", "-0.40 | -1.03 | 0.144 | 1.949", "0.00 | 0.00 | 0.000 | 1.036", "0.25 | 0.65 | 0.056 | 0.597", "0.50 | 1.30 | 0.219 | 0.272", "0.75 | 1.95 | 0.460 | 0.070", "1.00 | 2.61 | (0.672) | 0.000", "1.36 | 3.54 | (0.831) | 0.151", "1.71 | 4.45 | (1.274) | 0.615", "2.05 | 5.35 | – | 1.416", "2.40 | 6.26 | – | 2.618"]}, "host_crystal": {"primitive_cell_Å": ["5.1534 0.0000 -0.0098", "0.0000 5.2249 0.0000", "-0.8617 0.0000 5.2606"], "supercell_matrix": [[-1, -2, -1], [1, -2, 1], [-2, 1, 1]], "nearest_image_Å": 12.5, "means_over_directions_in_r²SCAN": {"optical_permittivity": 4.86, "static_permittivity": 20.1, "mean_longitudinal_optical_phonon_meV": 87}, "masses_of_one_band_and_valley_in_HSE06": {"electron": {"density_of_states": 3.1, "harmonic_mean": 1.4}, "hole": {"density_of_states": 3.3, "harmonic_mean": 2.6}}}, "notes_on_the_results": {"notes_with_values_in_HSE06_unless_they_name_another_method": ["The search for starts, in HSE06 or r²SCAN, met a state a little under its own lowest Cd_Zr(+1), at this charge or another, in which the host had rearranged further or another defect had formed. That state wasn't taken as a start.", "In DD-r²SCAN and HISS the carrier changes its orbital on the defect between the minima. The curves keep to one orbital, so barriers beyond that change are less sure.", "With no defect, this host traps two holes in HSE06 as an O–O bond, and this level is little deeper than that, if at all. "]}, "run_times": ["HSE06 relaxation and search for lower electronic states in our DFT code, 3 runs (144 atoms): 25 to 32 s each on one H100.", "HSE06 in our DFT code: both charges' relaxations, the points of both curves, and the searches for lower electronic states (144 atoms): 183 s on one H100.", "HSE06 relaxation of the perfect supercell, and band edges in the primitive cell, in our DFT code (144 atoms): 16 s on one H200.", "HSE06 electron–phonon couplings with the band edges in our DFT code (144 atoms): 130 s on one H100.", "DD-r²SCAN in our DFT code: both charges' relaxations, the points of both curves, and the searches for lower electronic states (144 atoms): 229 s on one H100.", "DD-r²SCAN relaxation of the perfect supercell, and band edges in the primitive cell, in our DFT code (144 atoms): 24 s on one H200.", "HISS in our DFT code: both charges' relaxations, the points of both curves, and the searches for lower electronic states (144 atoms): 248 s on one H100.", "HISS relaxation of the perfect supercell, and band edges in the primitive cell, in our DFT code (144 atoms): 33 s on one H200.", "r²SCAN in our DFT code: both charges' relaxations, the points of both curves, and the searches for lower electronic states (144 atoms): 854 s on 32 vCPUs (AMD EPYC 9755).", "r²SCAN relaxation of the perfect supercell, and band edges in the primitive cell, in our DFT code (144 atoms): 12 s on 32 vCPUs (AMD EPYC)."]}